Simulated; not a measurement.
{"property": "core-level binding energies and their shifts (XPS)", "surface": "α-cristobalite SiO₂(101) with 4.9 single silanols per nm²", "species": "AlMeCl2 (dichloro(methyl)aluminium), adsorbed whole. Its Al is bonded to 1 O of the surface. It accepts 2 hydrogen bonds.", "structure_from": "r²SCAN+rVV10 in our DFT code relaxed it, after a search with a learned potential. It's the lowest structure found in which the adsorbate stays whole, and its reactions, which may lead lower, weren't searched for. In that functional it lies at -1.62 eV from the clean slab and the free adsorbate.", "series": ["Core levels after adsorption of the methylaluminium chlorides on α-cristobalite SiO₂(101) with 4.9 single silanols per nm², changing the number of Cl", "Core levels after adsorption of compounds of Al on α-cristobalite SiO₂(101) with 4.9 single silanols per nm², changing the ligands", "Core levels after adsorption of AlMeCl2 on hydroxylated crystalline oxides, changing the oxide", "Core levels after adsorption of AlMeCl2 on hydroxylated SiO₂, changing its form and face", "Core levels after adsorption of AlMeCl2 on the metals, nitrides and oxides that meet in selective deposition, changing the surface"], "slab": "The slab was cut from the bulk crystal, with two sheets of tetrahedra. Its lowest layers are held at the bulk's places, and their cut bonds are capped with H. Its top was annealed with the learned potential PET-MAD-S 1.6, and r²SCAN+rVV10 then chose among several forms. Here its cell has 64 O, 32 Si, 19 H, Al, C and 2 Cl in all, on 1.63 nm², which makes 0.61 of the added species per nm².", "definition": "A binding energy is the energy that takes one electron out of that atom's core shell, with the other electrons relaxed and the nuclei held, as in the main line of an X-ray photoelectron spectrum (XPS). It counts from the clean face's vacuum level, with the substrate's own lines held where they are on the clean face, as spectra are aligned in practice. A measured spectrum counts from the sample's Fermi level, and so lies several eV lower, so it's the distances between the lines here, the substrate's included, that compare with one. A shift is this line less the other, so that a positive one is a higher binding energy. Its initial-state part is the change in the depth of the shell's Kohn–Sham level without a hole, and its final-state part is the rest, which is negative where the hole is better screened. Satellites, multiplets and vibrations are left out.", "method": "Plane-wave PAW DFT in VASP 6.6.1, in r²SCAN, HSE06 and PBEsol, all on that one structure, with a cutoff of 450 eV, real-space projectors, Gaussian smearing of 0.05 eV, the Γ point, and the Coulomb kernel cut off across the vacuum. The PAW files are O, Si_GW, H, Al_GW, C and Cl_GW. Each energy is the difference of two self-consistent total energies, with and without the hole (ΔSCF). The hole is spherical and has no spin, and the rest of the core is frozen. The runs have no spin. The electron leaves the slab. Our own classical correction turns the thin slab, with a hole in every cell, into a thick solid with one hole. It treats the hole as a charge in a layered dielectric (after Komsa and Pasquarello, Phys. Rev. Lett. 110, 095505, 2013), whose permittivity is the slab's own answer to a field in r²SCAN. With a hole the bands' fillings are held, with few or no empty bands, so VASP's warnings of too few bands and of their order are expected. The energy is minimised until a step gains under 3 meV, or for at most 16 steps (twice, if those still gain over 30), in PBEsol from the ground state's orbitals, and then in each other functional from the last one's. That aims at the state which grows out of the ground state, though where the hole pulls an empty level down, electrons can drift into it. Charges are Bader's, from critic2, and count the hole's own. They're only a rough guide to a shift, since a hole makes its atom's basin swell, and the border between two atoms of one element moves easily. So a species' gain of Bader electrons overstates what the hole draws from the slab, most of all where its atom is bonded to the surface. A bond here is a distance within about 0.4 Å of the sum of two covalent radii.", "scale": "The calculation gives only differences, so each functional is made to match one measured line of each element, which no shift depends on: Al 2p3/2 at 72.7 eV from the Fermi level in aluminium (as given by Preobrajenski et al., 2021), with HSE06 made to match r²SCAN on AlCl3 gas instead; Cl 2p3/2 at 207.39 eV in HCl gas (as given by Beach, 1985); C 1s at 290.84 eV in CH4 gas (as given by Wang and Chong, 2025); O 1s at 539.9 eV in H2O gas (as given by Ozaki et al., 2016); Si 2p3/2 at 107.1 eV in SiH4 gas (our estimate from the 107.3 eV that Ozaki et al., 2016 give for Si 2p, which we take for the doublet's centre). ", "known_errors": "Our lab check was on OH, water and small molecules on oxides, half of them on TiO₂. r²SCAN missed 14 measured shifts between two lines of one element in one sample by 0.30 eV on average, or 11% of their mean size (HSE06 by 0.31 eV and PBEsol by 0.29 eV), and by 1.1 at most, and had the right sign in 14 of the 14 of 0.2 eV or more. It missed 4 distances between lines of unlike elements by 0.34 eV on average, or 0.16% (HSE06 by 0.26 eV and PBEsol by 0.53 eV), and by 0.5 at most. That met our own marks. It had no case like this one, with such a species on this sort of substrate, so these values' errors may be larger. The scale of Al is set in a metallic crystal, and carries over to other materials less well. On such scales r²SCAN's binding energies of gases were off from measurements by -0.1 to +0.1 eV for Sn, -1.2 to -0.3 eV for Ti, -1.1 to -0.3 eV for Cr, +0.3 to +0.4 eV for Fe and +0.2 to +0.9 eV for Co (at most 0.3%), and no other element was tested. A distance between such a line and another element's has that error too, and shifts between like compounds should be surer. On the molecules by which we chose the PAW files, r²SCAN's shifts differed on average from those of all-electron PySCF, whose whole core relaxes, by 0.15 eV for Al (6%; 6 molecules; 0.09 eV in the final-state part alone), 0.09 eV for Cl (3%; 7 molecules; 0.03 eV in the final-state part alone), 0.05 eV for C (1%; 10 molecules; 0.03 eV in the final-state part alone), 0.03 eV for O (2%; 8 molecules; 0.05 eV in the final-state part alone) and 0.18 eV for Si (7%; 6 molecules; 0.11 eV in the final-state part alone). In tests on a few insulators and semiconductors, a line moved by 0.03 eV on average and 0.16 at most with the holes twice as far apart, at the same coverage (21 holes, in PBEsol); by 0.03 eV on average and 0.10 at most with a thicker slab (9 holes, in PBEsol); by 0.01 eV on average and 0.08 at most with a finer k-mesh (15 holes, in PBEsol); by 0.03 eV on average and 0.13 at most with a cutoff of 600 eV and exact projectors (9 holes, in r²SCAN). Between our thin slabs of one compound, the distance of the substrate's own lines from each other varies by up to about 0.4 eV (0.7 in SrTiO₃). No shift of a surface species from a free molecule was checked against measurements, and such a one also has the error of the face's vacuum level. The lines are for this coverage, and include the field of the species in the other cells. In three PBEsol tests outside metals, a quarter of the coverage moved a line by 0.14 to 0.37 eV, or 14 to 27% of the species' change to the vacuum level. A line also depends on its structure: bonds 0.02 Å shorter moved one molecule's Hf 4f by 0.22 eV.", "substrate": {"about": "Its own lines are of a hole on one atom near the clean slab's middle, which is only 4 Å under its outermost atoms, moved by their initial-state shifts to the mean of that element's atoms there.", "binding_energy_eV": {"Si 2p3/2": {"r²SCAN": 108.64, "HSE06": 108.69, "PBEsol": 108.4}, "O 1s": {"r²SCAN": 537.97, "HSE06": 537.95, "PBEsol": 537.94}}, "electronic_permittivity_in_the_slab's_middle_in_r²SCAN": 2.2, "change_of_the_vacuum_level_from_the_clean_face's_in_r²SCAN_eV": 0.29}, "lines": [{"line": "Al 2p3/2", "atom": "Al1", "which_is": "Al in AlMeCl2, bonded to C and 2 Cl, and to O of the surface", "atoms_like_it_with_itself": 1, "bond_lengths_ang": {"C": [1.93], "Cl": [2.14, 2.18], "surface O": [1.89]}, "height_over_the_clean_face's_outermost_heavy_atom_ang": 1.8, "binding_energy_eV": {"r²SCAN": 80.23, "HSE06": 80.19, "PBEsol": 80.03}, "shifts": [{"from": "free AlMeCl2's Al bonded to C and 2 Cl", "eV": {"r²SCAN": -1.32, "HSE06": -1.35, "PBEsol": -1.35}, "initial-state_part_in_r²SCAN_eV": -0.59, "final-state_part_in_r²SCAN_eV": -0.73}], "in_r²SCAN": {"bader_charge_without_and_with_the_hole_e": [2.36, 2.54], "species'_gain_of_bader_electrons_with_the_hole": 0.13, "correction_for_the_hole's_images_already_included_eV": 2.26}}, {"line": "Cl 2p3/2", "atom": "Cl2", "which_is": "Cl in AlMeCl2, bonded to Al", "atoms_like_it_with_itself": 2, "bond_lengths_ang": {"Al": [2.14]}, "hydrogen_bonds": ["accepted from O, 2.37 Å from the H"], "height_over_the_clean_face's_outermost_heavy_atom_ang": 1.6, "binding_energy_eV": {"r²SCAN": 204.81, "HSE06": 204.78, "PBEsol": 204.8}, "shifts": [{"from": "free AlMeCl2's Cl bonded to Al", "eV": {"r²SCAN": -1.09, "HSE06": -1.1, "PBEsol": -1.11}, "initial-state_part_in_r²SCAN_eV": -0.36, "final-state_part_in_r²SCAN_eV": -0.73}], "in_r²SCAN": {"bader_charge_without_and_with_the_hole_e": [-0.81, 0.02], "species'_gain_of_bader_electrons_with_the_hole": 0.08, "range_of_the_like_atoms'_initial-state_shifts_from_this_one_eV": [0.0, 0.19], "correction_for_the_hole's_images_already_included_eV": 2.24}}, {"line": "C 1s", "atom": "C3", "which_is": "C in AlMeCl2, bonded to 3 H and Al", "atoms_like_it_with_itself": 1, "bond_lengths_ang": {"H": [1.09, 1.09, 1.09], "Al": [1.93]}, "height_over_the_clean_face's_outermost_heavy_atom_ang": 2.8, "binding_energy_eV": {"r²SCAN": 289.0, "HSE06": 289.05, "PBEsol": 289.1}, "shifts": [{"from": "free AlMeCl2's C bonded to 3 H and Al", "eV": {"r²SCAN": -1.37, "HSE06": -1.37, "PBEsol": -1.37}, "initial-state_part_in_r²SCAN_eV": -0.85, "final-state_part_in_r²SCAN_eV": -0.52}], "in_r²SCAN": {"bader_charge_without_and_with_the_hole_e": [-0.77, -1.39], "species'_gain_of_bader_electrons_with_the_hole": 0.06, "correction_for_the_hole's_images_already_included_eV": 2.34}}, {"line": "O 1s", "atom": "O4", "which_is": "surface O bonded to H and Si, and to Al of the species", "atoms_like_it_with_itself": 1, "bond_lengths_ang": {"H": [0.99], "Si": [1.69], "species Al": [1.89]}, "hydrogen_bonds": ["donated to O, 1.94 Å from the H"], "height_over_the_clean_face's_outermost_heavy_atom_ang": -0.1, "binding_energy_eV": {"r²SCAN": 539.86, "HSE06": 539.85, "PBEsol": 539.73}, "shifts": [{"from": "the substrate's own line", "eV": {"r²SCAN": 1.89, "HSE06": 1.9, "PBEsol": 1.79}, "initial-state_part_in_r²SCAN_eV": 1.68, "final-state_part_in_r²SCAN_eV": 0.21}], "in_r²SCAN": {"bader_charge_without_and_with_the_hole_e": [-1.55, -0.95], "correction_for_the_hole's_images_already_included_eV": 2.09}}], "agreement_of_the_functionals": {"shifts_whose_sign_they_agree_on": 4, "shifts_whose_sign_they_disagree_on": 0, "their_mean_span": "0.04 eV, or 3% of the shifts' mean size"}, "clean_face's_top_atoms'_binding_energies_in_r²SCAN_eV": ["O bonded to H and Si, 0.3 Å deep: 538.52", "O bonded to 2 Si, 1.3 Å deep: 538.13", "O bonded to 2 Si, 1.9 Å deep: 538.04", "O bonded to 2 Si, 2.9 Å deep: 537.98"], "structure": {"about": "In Å, with z along the outward normal. The atoms with lines are numbered, and the rest of the species and the slab's nearest atoms follow.", "cell_ang": [[12.857, 0.0, 0.0], [-2.052, 12.692, 0.0], [0.0, 0.0, 23.0]], "atoms": ["Al1 0.00 0.00 0.00", "Cl2 -0.96 1.91 -0.12", "C3 1.60 -0.13 1.06", "O4 0.45 -0.31 -1.81", "H 2.31 0.67 0.81", "H 2.11 -1.08 0.90", "H 1.39 -0.05 2.13", "Cl -1.40 -1.65 0.21", "H 0.51 -1.28 -1.99", "Si 0.59 0.60 -3.23", "H -2.85 -0.79 -1.33", "H -2.94 2.61 -1.22", "O 0.78 -0.54 -4.34", "O 1.83 1.60 -3.08", "O -0.77 1.40 -3.50", "H -0.07 -3.45 -1.43", "O 0.45 -3.20 -2.21", "O -3.21 -0.31 -2.09", "O -3.58 3.18 -1.67", "O 2.93 -1.73 -3.48", "Si 1.82 -1.74 -4.65"]}, "run_times": ["the ground state of a slab in VASP, in PBEsol and then r²SCAN and then HSE06, with its answer to a field (119 atoms): 1,323 s on 16 vCPUs (AMD EPYC).", "a core hole of a slab in VASP, in PBEsol and then r²SCAN and then HSE06, 4 runs (119 atoms): 544 to 796 s each on 16 vCPUs (AMD EPYC)."]}